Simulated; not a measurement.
{"formula": "Ti2GeC", "space_group": "R-3m", "property": "electric field gradients and quadrupole couplings", "method": {"name": "r²SCAN", "program": "dft", "known_error": "In our tests on 74 crystals, 83 quadrupole couplings of various elements lay typically 10% from the measured ones, and within 25% four times in five, though small ones can be far off."}, "notes": ["The gradients are for atoms at rest. Vzz is the tensor's principal value of largest size. A coupling is the size of eQVzz/h, for the isotope's tabulated quadrupole moment Q (Stone, IAEA, INDC(NDS)-0833, 2021)."], "caution": "Some of these results are doubtful; see the notes after them.", "values": {"sites": {"Ti": {"Vzz_1e21_V_per_m2": 0.83, "asymmetry": 0.0, "Vzz_axis": "along c", "isotope": "49Ti", "quadrupole_coupling_size_MHz": 4.94, "highest_NQR_line_MHz": 1.06}, "Ge": {"Vzz_1e21_V_per_m2": -22.6, "asymmetry": 0.0, "isotope": "73Ge", "quadrupole_coupling_size_MHz": 107, "highest_NQR_line_MHz": 17.8}, "C": {"Vzz_1e21_V_per_m2": 0.11, "asymmetry": 0.0}}}, "structure": {"cell": {"a": 3.092, "c": 19.466}, "sites": [["Ti", "6c", 0, 0, 0.2255], ["Ge", "3a", 0, 0, 0], ["C", "3b", 0, 0, 0.5]], "relaxed_in": "r²SCAN", "starting_structure": "a calculated one from the Alexandria database"}, "ground_state": {"method": "r²SCAN", "program": "dft", "energy_above_hull_meV_per_atom": 74, "magnetic_order": "none"}, "notes_on_the_results": {"notes": ["At Ge and C, a coarser mesh of k-points may change the gradient by up to a quarter, or by 0.04 × 10²¹ V/m² where it is small.", "The remaining notes are on the crystal's structure and ground state.", "The crystal lies 74 meV per atom above another structure of this formula, one from the Materials Project in space group P6_3/mmc."]}, "run_times": {"this_property": ["r²SCAN single point with electric field gradients, 2 runs (4 atoms): 13 s (8,788 k-points) and 29 s (23,328 k-points) on 16 vCPUs (Intel Xeon)."]}}